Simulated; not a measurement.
{"formula": "HfNi5", "space_group": "F-43m", "property": "vacancy", "of": {"defect": "Ni vacancy", "site": ["Ni", "16e", 0.6237, 0.6237, 0.6237], "charge": 0}, "method": {"name": "r²SCAN supercell, relaxed in a fixed cell", "program": "dft", "known_error": "In 25 pure metals the vacancy's energy was 0.3 eV from the measured one on average and up to 1.1 eV off; no alloy or metallic compound was checked, and of magnetic compounds only two oxides, whose O vacancies were 0.3 and 0.9 eV too high."}, "notes": ["Those differ slightly, which adds to the error of any difference between the runs, and can by itself fail a check.", "It is in a ferromagnetic supercell of 48 atoms that repeats every 9.4 Å.", "An element's sites are numbered in the order in which the structure lists them.", "The values leave out spin–orbit coupling.", "The remaining notes are on the crystal's structure and ground state.", "r²SCAN can give a metal moments that are too large, or that the real one lacks, and can choose the wrong order."], "caution": "Some of these results are doubtful; see the notes after them.", "structure": {"cell": {"a": 6.618}, "sites": [["Hf", "4a", 0, 0, 0], ["Ni", "4c", 0.25, 0.25, 0.25], ["Ni", "16e", 0.6237, 0.6237, 0.6237]], "relaxed_in": "r²SCAN", "starting_structure": "a calculated one from the Materials Project"}, "values": {"formation_energy_with_its_atom_put_in_its_element_eV": 1.6, "the_same_with_no_atom_moved_eV": 1.7, "element_as": "ferromagnetic fcc Ni (space group Fm-3m)", "change_of_net_moment_muB": 0.0}, "ground_state": {"method": "r²SCAN", "program": "dft", "energy_above_hull_meV_per_atom": 19, "magnetic_order": "ferromagnetic"}, "notes_on_the_results": {"notes": ["Of the sites that DFT relaxed, the cheapest is Ni2.", "Relaxing moves the nearest atoms: 9 Ni by between 0.07 Å inwards and 0.03 Å outwards; 3 Hf by under 0.01 Å.", "A learned potential (PET-OMat) gave DFT its first guesses, and found no other low minimum by pushing the atoms around this vacancy. Also relaxed: Ni1, 0.11 eV higher (its largest move is Ni's 0.02 Å).", "The crystal lies above a mixture that has elemental Ni, so Ni's chemical potential in it may be above the element's, which would raise the energy by as much.", "The remaining notes are on the crystal's structure and ground state.", "Learned potentials relaxed some other structures of this formula and put them higher, and DFT didn't calculate them, so one may still be lower."]}, "run_times": {"this_property": ["The learned potential PET-OMat, relaxations of a supercell with a vacancy (47 atoms, 2 defect positions): 42 s on 16 vCPUs (AMD EPYC).", "r²SCAN relaxation in a fixed cell, 2 runs (47 atoms, 3×3×3 k-mesh, spin-polarised, 4 steps): 2.3 to 5.1 min each on 4 vCPUs (Intel Xeon).", "r²SCAN relaxation in a fixed cell (48 atoms, 3×3×3 k-mesh, spin-polarised, 4 steps): 89 s on 16 vCPUs (AMD EPYC).", "r²SCAN single point (6 atoms, 12×12×12 k-mesh, spin-polarised): 69 s on 4 vCPUs (Intel Xeon Platinum 8488C).", "r²SCAN single point, 3 runs (spin-polarised): from 6 s (6 atoms, 6×6×6 k-mesh) to 2.5 min (47 atoms, 3×3×3 k-mesh) on 4 vCPUs, summing to 5.0 min.", "r²SCAN single point, 2 runs (47 atoms, 6×6×6 k-mesh, spin-polarised): 2.5 to 4.4 min each on 16 vCPUs (AMD EPYC).", "Together these used 3.3 vCPU-hours.", "Its runs, timed or not, include those on the perfect crystal, but not any shared ones behind its element's energy."]}}